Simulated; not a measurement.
{"what": "The passage of one Mn atom through monolayer 1H-WS₂ with two neighbouring empty S columns.", "series": ["Metals through monolayer 1H-WS₂ with two neighbouring empty S columns (the metal changes)", "Mn through openings in monolayer 1H-WS₂ (the opening changes)"], "method": "Plane-wave PAW DFT in our DFT code, with a smooth cutoff about 480 eV, Gaussian smearing of 0.01 eV, a dipole correction and a search for lower electronic states at each minimum and top. Structures, and every value that names no other method, are from r²SCAN+rVV10 on Γ alone, at its own lattice constant. The values of HSE06+rVV10, rev-vdW-DF2, RPBE are single points at those structures, and not their own minima or saddles. HSE06's rVV10 has our DFT code's own fitted damping. RPBE has no dispersion. Each value under energies includes the change that r²SCAN+rVV10 gave on a Γ-centred 3×3 k-mesh. The periodic cell is neutral, with one guest, and the sheet free-standing, with no substrate, metal film or field. Energies are static, with no zero-point or thermal terms, and with collinear spin and no spin–orbit coupling.", "search": "The learned potential PET-MAD-S 1.6 proposed the structures: it dropped the atom on up to ten spots of each face (or of one, where they're alike) and put it at 16 random places in the sheet, all within 3.0 Å of the defect's middle, and relaxed 14 ways through, of which 1 had its minima relaxed in DFT. The minima and tops given here were then relaxed in r²SCAN+rVV10, with every atom free and the cell fixed, the tops by a climbing elastic band. The atom was also dropped into the widest channel, and straight over the potential's best landing, in r²SCAN+rVV10 itself. The path is the lowest over all those hops, which may be joined through copies by symmetry. Hops that looked far lower than the highest weren't climbed. No path was tried on which the atom stays behind in place of one of the sheet's, so a lower route may exist.", "lab_check": "The barriers are unchecked, as we found no measured one for a metal's passage through a known opening. Against related measurements, mostly on supported sheets or bulk crystals, r²SCAN+rVV10 missed two of our marks. Taking a top under the free atom's energy plus 0.3 eV as passable, it gave 4 of 5 reported outcomes (3 of them inferred with DFT's help), but not the only one that was blocked, Au at bilayer silica. For K on graphene it gave a binding 46% (0.46 eV) stronger, and a height just over 7% lower, than those on graphite, against marks of 25% and 7%. It met our marks on 6 bond lengths in graphene's holes (1.2% off on average; 4 are EXAFS fits of N-doped carbon powders) and on adatoms' sites and magnetism (5 of 6 right, but not Co's site).", "known_errors": "The search can miss a lower path or minimum. A second one, with other random starts and twice the effort, moved 5 of 58 random cases' barriers by over 0.1 eV: one down by 0.4 eV (53%), and four up by 8 to 14%. Another learned potential led DFT to a barrier over 0.1 eV lower in 2 of 27 (by 4 to 5%), and to such a deeper minimum in 1 of 28 (by 7% of its binding). Cells about twice as large moved 10 barriers by 0.05 eV on average (1.5% of their mean, but 45% of the smallest), and their binding energies by up to 7%, though the cases that depend most on the k-mesh weren't among them. In 4 cases VASP, on the same structures, differed by up to 0.02 eV in the barrier (at most 8%) and up to 0.13 eV in the binding energy (29% of that one).", "definitions": "A minimum counts if the guest has pulled none of the sheet's atoms from its place and lies within 3.8 Å of the defect's axis, or else only where no other was found. A landing is the lowest such one that an atom dropped from that side relaxed into, which can lie within the sheet, or at which the proposed paths stopped at over 2.1 Å from the middle on that side, if the way from there has the same top. A barrier is the path's top over that landing, so it leaves out the energy to get away again afterwards. The binding energy is the free atom's and the empty sheet's, less that of the deepest minimum that counts, which needn't lie on the path. A height is over the sheet's middle plane, as that lies about the atom. The solid metal is Mn started in its antiferromagnetic γ form, which in r²SCAN+rVV10 slides to bcc.", "empty_sheet": {"cell": "W27S50", "unstrained_lattice_constant_A": 3.17, "faces_are_alike": true, "widest_straight_channel_radius_to_the_nuclei_A": 1.65, "cell_moment_muB": {"r²SCAN+rVV10": 0.0, "HSE06+rVV10": 0.0, "rev-vdW-DF2": 0.0, "RPBE": 0.0}, "highest_filled_and_lowest_empty_level_from_the_upper_vacuum_eV": {"r²SCAN+rVV10": [-5.85, -5.03], "HSE06+rVV10": [-6.12, -4.89]}, "about": "This is the lowest form that was found from starts near the plain cut. One whose atoms have hopped to other sites could be lower.", "largest_move_as_the_opening_relaxed_A": 0.28}, "free_atom_moment_muB": {"r²SCAN+rVV10": 5.0, "HSE06+rVV10": 5.0, "rev-vdW-DF2": 5.0, "RPBE": 5.0}, "outcome": "In r²SCAN+rVV10 the cell's moment is 3 μB at the upper landing and 1 at the top, so the barrier assumes that the spin changes freely on the way.", "energies": {"barrier_from_above_eV": {"r²SCAN+rVV10": 2.72, "HSE06+rVV10": 3.43, "rev-vdW-DF2": 2.08, "RPBE": 2.57}, "binding_energy_eV": {"r²SCAN+rVV10": 3.21, "HSE06+rVV10": 2.89, "rev-vdW-DF2": 3.21, "RPBE": 2.61}, "top_over_the_free_atom_eV": {"r²SCAN+rVV10": -0.49, "HSE06+rVV10": 0.54, "rev-vdW-DF2": -1.13, "RPBE": -0.04}, "deepest_minimum_over_the_solid_metal_eV": {"r²SCAN+rVV10": 0.25}, "top_over_the_solid_metal_eV": {"r²SCAN+rVV10": 2.97}, "deepest_minimum_over_an_adatom_on_the_perfect_sheet_eV": {"r²SCAN+rVV10": -2.58, "HSE06+rVV10": -2.56, "rev-vdW-DF2": -2.77, "RPBE": -2.66}, "top_over_an_adatom_on_the_perfect_sheet_eV": {"r²SCAN+rVV10": 0.14, "HSE06+rVV10": 0.87, "rev-vdW-DF2": -0.69, "RPBE": -0.09}}, "agreement": {"barrier_from_above": "The 4 functionals span 1.35 eV (50% of r²SCAN+rVV10's value), and agree on the sign.", "binding_energy": "The 4 functionals span 0.60 eV (19% of r²SCAN+rVV10's value), and agree on the sign.", "top_over_the_free_atom": "The 4 functionals span 1.67 eV (341% of r²SCAN+rVV10's value), and differ in sign."}, "rates": {"about": "log₁₀ of the passages a second of an atom at the upper landing, by Arrhenius's law with an assumed, and not calculated, attempt frequency of 10¹³ per second. It leaves out getting away on the far side, and the atom's leaving by easier ways.", "at_100_C": {"r²SCAN+rVV10": -23.7, "HSE06+rVV10": -33.3, "rev-vdW-DF2": -15.1, "RPBE": -21.7, "spread_in_decades": 18.2}, "at_400_C": {"r²SCAN+rVV10": -7.4, "HSE06+rVV10": -12.7, "rev-vdW-DF2": -2.6, "RPBE": -6.2, "spread_in_decades": 10.1}}, "landing_from_above": {"height_A": 1.9, "nearest_neighbours_A": {"W": [2.56, 2.58, 2.71], "S": [2.62]}, "guest_hirshfeld_moment_muB": 3.85, "guest_bader_charge_e": 0.62, "largest_move_of_a_sheet_atom_A": 0.17, "cell_moment_muB": {"r²SCAN+rVV10": 3.0, "HSE06+rVV10": 3.0, "rev-vdW-DF2": 3.0, "RPBE": 3.0}, "highest_filled_and_lowest_empty_level_from_the_upper_vacuum_eV": {"r²SCAN+rVV10": [-5.36, -4.65], "HSE06+rVV10": [-5.57, -4.47]}}, "top_of_the_path": {"height_A": -0.0, "nearest_neighbours_A": {"W": [2.16, 2.2, 2.59, 2.61], "S": [2.48, 2.48]}, "guest_hirshfeld_moment_muB": 2.0, "guest_bader_charge_e": 0.11, "largest_move_of_a_sheet_atom_A": 0.83, "cell_moment_muB": {"r²SCAN+rVV10": 1.0, "HSE06+rVV10": 1.0, "rev-vdW-DF2": 1.0, "RPBE": 1.0}, "highest_filled_and_lowest_empty_level_from_the_upper_vacuum_eV": {"r²SCAN+rVV10": [-5.56, -5.16], "HSE06+rVV10": [-5.83, -5.02]}, "energy_of_bending_the_sheet_alone_eV": 3.04}, "path": {"about": "From above to below, in r²SCAN+rVV10, without the finer mesh. Energies count from the landing from above, and the images' include the smearing's entropy.", "steps": [{"minimum_eV": 0.0, "height_A": 1.9, "nearest_neighbours_A": {"W": [2.56, 2.58, 2.71], "S": [2.62]}}, {"hop": "climbed", "top_eV": 2.72, "images_height_A": [1.9, 1.13, 0.72, -0.0, -0.68, -1.43, -1.89, -1.93, -1.89], "images_eV": [0.0, 1.42, 2.17, 2.72, 2.22, 0.68, 0.0, 0.19, 0.0], "images_cell_moment_muB": [3.0, 3.0, 1.0, 1.0, 1.0, 3.0, 3.0, 5.0, 3.0], "its_dips_relaxed": [{"minimum_eV": 0.0, "height_A": -1.9, "nearest_neighbours_A": {"W": [2.56, 2.58, 2.71], "S": [2.61]}}]}, {"minimum_eV": 0.0, "height_A": -1.9, "nearest_neighbours_A": {"W": [2.56, 2.58, 2.71], "S": [2.62]}}], "crosses_this_far_from_the_axis_A": 1.7}, "structures": {"about": "Cartesian positions in Å, from r²SCAN+rVV10, of the guest and of 24 of the sheet's atoms about its way.", "cell": [[14.265, 8.236, 0.0], [-14.265, 8.236, 0.0], [0.0, 0.0, 17.0]], "empty": ["W 3.91 -3.17 0.00", "W 2.15 -0.56 0.00", "S 3.81 -1.35 1.55", "S 3.81 -1.35 -1.55", "S -3.83 1.38 1.56", "S -3.83 1.38 -1.56", "W -0.69 -0.40 0.00", "W -2.21 2.18 0.00", "W 0.59 2.14 0.00", "S 2.17 1.25 1.56", "S 2.17 1.25 -1.56", "S 0.74 3.97 1.55", "S 0.74 3.97 -1.55", "W -2.27 -3.11 0.00", "S -0.72 -4.00 1.56", "S -0.72 -4.00 -1.56", "W 0.79 -3.00 0.00", "S 2.30 -4.03 1.55", "S 2.30 -4.03 -1.55", "S -3.90 -4.06 1.55", "S -3.90 -4.06 -1.55", "W -3.83 -0.41 0.00", "S -2.14 -1.23 1.59", "S -2.14 -1.23 -1.59"], "landing_from_above": ["Mn 0.42 -1.43 1.89", "W 3.92 -3.18 0.00", "W 2.17 -0.51 0.03", "S 3.83 -1.36 1.57", "S 3.82 -1.35 -1.54", "S -3.84 1.39 1.55", "S -3.84 1.39 -1.57", "W -0.77 -0.26 -0.05", "W -2.21 2.19 -0.01", "W 0.61 2.17 0.02", "S 2.21 1.30 1.58", "S 2.18 1.29 -1.54", "S 0.74 4.00 1.57", "S 0.74 3.99 -1.54", "W -2.29 -3.12 -0.01", "S -0.73 -4.01 1.57", "S -0.76 -4.04 -1.58", "W 0.80 -3.11 -0.04", "S 2.33 -4.07 1.54", "S 2.37 -4.07 -1.59", "S -3.91 -4.07 1.55", "S -3.91 -4.07 -1.55", "W -3.86 -0.42 -0.01", "S -2.17 -1.22 1.59", "S -2.20 -1.27 -1.60"], "top_of_the_path": ["Mn -0.22 -1.65 0.00", "W 3.93 -3.24 0.00", "W 2.15 -0.57 0.00", "S 3.78 -1.38 1.55", "S 3.78 -1.38 -1.55", "S -3.92 1.43 1.56", "S -3.92 1.43 -1.56", "W -1.02 0.36 0.00", "W -2.39 2.43 0.00", "W 0.64 2.33 0.00", "S 2.18 1.29 1.53", "S 2.18 1.29 -1.53", "S 0.75 4.08 1.58", "S 0.75 4.08 -1.58", "W -2.31 -3.17 0.00", "S -0.73 -4.16 1.57", "S -0.73 -4.16 -1.57", "W 0.97 -3.50 0.00", "S 2.47 -4.24 1.64", "S 2.47 -4.24 -1.64", "S -3.89 -4.08 1.57", "S -3.89 -4.08 -1.57", "W -3.87 -0.42 0.00", "S -2.07 -1.15 1.58", "S -2.07 -1.15 -1.58"]}, "run_times": ["relaxation with r²SCAN+rVV10 in our DFT code (3 atoms): 5 s on 8 vCPUs (AMD EPYC).", "starting structures, relaxed by the learned potential PET-MAD-S 1.6 (77 atoms): 58 s on 4 vCPUs (AMD EPYC).", "r²SCAN+rVV10 relaxations in our DFT code, with searches for lower electronic states, 26 runs (77 to 78 atoms): 67 to 1,094 s each on 16 vCPUs (AMD EPYC, Intel Xeon).", "a search for resting places and paths, by the learned potential PET-MAD-S 1.6 (78 atoms): 1,010 s on 8 vCPUs (Intel Xeon).", "r²SCAN+rVV10 climbing elastic band in our DFT code, with a search for lower electronic states at its top (78 atoms): 1,631 s on 16 vCPUs (AMD EPYC).", "single points in our DFT code, with searches for lower electronic states, by r²SCAN+rVV10, rev-vdW-DF2, RPBE, 4 runs (1 to 78 atoms): 38 to 777 s each on 16 vCPUs (AMD EPYC, Intel Xeon).", "HSE06+rVV10 single point in our DFT code, started from r²SCAN+rVV10's, with searches for lower electronic states, 2 runs (78 atoms): 628 to 891 s each on 16 vCPUs (AMD EPYC).", "single points in our DFT code, with searches for lower electronic states, by r²SCAN+rVV10 (77 atoms): 1,147 s on 16 vCPUs (Intel Xeon).", "HSE06+rVV10 single point in our DFT code, started from r²SCAN+rVV10's, with searches for lower electronic states, 2 runs (1 to 77 atoms): 14 to 36 s each on one H200.", "r²SCAN+rVV10 relaxation of the solid metal in our DFT code (2 atoms): 13 s on 8 vCPUs (AMD EPYC)."]}